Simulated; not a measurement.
{"formula": "MnAlSiO5", "space_group": "Pnnm", "property": "dielectric response", "method": {"name": "r²SCAN+U (U = 1.7 eV on Mn) finite displacements for the vibrations and the Born charges, by forces and Berry phases, and HSE06 perturbation theory for the electronic permittivity, at 0 K, in its magnetic order", "program": "dft", "known_error": "In our tests of this method on magnetic insulators in which HSE06 gave a value, most of them with a U, the electronic permittivity was typically 5% from the measured one (12 crystals, whose mean errors reached 10%), and the static one typically 7% (15, many measured at room temperature, whose mean errors reached 21%)."}, "notes": ["Perturbation theory here doesn't take r²SCAN with spin, so the electronic permittivity is HSE06's, on the same structure.", "The indices and the reflectance, at normal incidence, hold well below the gap and above the vibrations, and the polarisability is by Clausius and Mossotti's relation. A single permittivity is a mean over directions, and the single index and the reflectance follow from the mean electronic permittivity. The principal indices are listed lowest first, and the birefringence is their spread.", "Tensors have x along a and y in the plane of a and b, and a Born tensor is that of the atom at its site's listed position, with a row for each direction of the field. An element's sites are numbered in the structure's order.", "The listed frequencies are harmonic, at Γ and transverse, with each degenerate set given once. Stability away from Γ wasn't calculated.", "The remaining notes are on the crystal's structure and ground state.", "In our tests on oxides, the gap in r²SCAN with a U missed measured ones by 0.5 eV on average, and was about as often too wide as too narrow.", "r²SCAN+U can choose the wrong magnetic order, or give one to a crystal that really has none."], "structure": {"cell": {"a": 8.027, "b": 8.114, "c": 5.65}, "sites": [["Mn", "4e", 0, 0, 0.2434], ["Al", "4g", 0.1233, 0.3637, 0], ["Si", "4g", 0.2511, 0.7444, 0], ["O", "4g", 0.0736, 0.1388, 0], ["O", "4g", 0.1052, 0.6012, 0], ["O", "4g", 0.4257, 0.6386, 0], ["O", "8h", 0.2489, 0.8557, 0.2382]], "relaxed_in": "r²SCAN+U (U = 1.7 eV on Mn)", "starting_structure": "a calculated one from the Materials Project"}, "values": {"static_permittivity": 7.12, "electronic_permittivity": 3.08, "ionic_permittivity": 4.04, "refractive_index": 1.76, "principal_refractive_indices": [1.693, 1.734, 1.836], "birefringence": 0.143, "reflectance_below_the_gap": 0.075, "electronic_polarisability_Å3_per_formula_unit": 9.0, "static_permittivity_tensor": [[7.51, 0, 0], [0, 7.65, 0], [0, 0, 6.19]], "electronic_permittivity_tensor": [[2.87, 0, 0], [0, 3.01, 0], [0, 0, 3.37]], "born_charges_e": [{"site": "Mn", "mean": 2.95, "tensor": [[2.39, -0.15, 0], [-0.39, 2.35, 0], [0, 0, 4.11]]}, {"site": "Al", "mean": 3.09, "tensor": [[2.97, 0.39, 0], [0.01, 3.6, 0], [0, 0, 2.68]]}, {"site": "Si", "mean": 3.28, "tensor": [[3.37, -0.38, 0], [-0.86, 3.4, 0], [0, 0, 3.08]]}, {"site": "O1", "mean": -1.8, "tensor": [[-1.2, -0.26, 0], [-0.13, -2.06, 0], [0, 0, -2.13]]}, {"site": "O2", "mean": -1.85, "tensor": [[-2.19, -0.33, 0], [0, -2.34, 0], [0, 0, -1.04]]}, {"site": "O3", "mean": -1.93, "tensor": [[-1.83, 0.78, 0], [0.7, -1.61, 0], [0, 0, -2.34]]}, {"site": "O4", "mean": -1.87, "tensor": [[-1.76, 0.41, -0.32], [0.48, -1.67, -0.44], [-0.35, -0.43, -2.19]]}], "infrared_active_frequencies_cm-1": [145, 157, 161, 177, 184, 221, 240, 256, 316, 329, 342, 356, 359, 386, 396, 420, 424, 442, 510, 520, 544, 580, 585, 611, 628, 654, 681, 722, 736, 831, 837, 894, 906, 952, 961, 966], "permittivity_that_each_adds": [0.0, 0.08, 0.15, 0.06, 0.01, 0.04, 0.45, 0.12, 0.06, 0.09, 0.01, 0.18, 0.02, 0.54, 0.21, 0.13, 0.01, 0.09, 0.0, 0.06, 0.0, 0.35, 0.61, 0.0, 0.04, 0.01, 0.18, 0.0, 0.0, 0.15, 0.01, 0.04, 0.07, 0.09, 0.18, 0.0], "other_optical_frequencies_cm-1": [132, 141, 147, 154, 168, 176, 194, 217, 240, 242, 249, 252, 257, 266, 278, 298, 299, 304, 322, 327, 327, 337, 347, 347, 382, 408, 424, 427, 449, 456, 480, 481, 484, 517, 545, 566, 578, 581, 587, 590, 600, 620, 632, 657, 673, 675, 733, 740, 921, 941, 942, 959, 965, 966, 966, 971, 1053], "highest_polar_longitudinal_frequency_cm-1": 1060}, "ground_state": {"method": "r²SCAN+U", "program": "dft", "energy_above_hull_meV_per_atom": 0, "magnetic_order": "antiferromagnetic"}, "notes_on_the_results": {"notes": ["Of the 4.04 that the ions add to the mean permittivity, 0.61 comes from the vibration at 585 cm⁻¹ (kinetic energy 63% O, 21% Mn and 15% Al), 0.54 from that at 386 cm⁻¹ (55% Al and 42% O) and 0.45 from that at 240 cm⁻¹ (57% O, 23% Al and 17% Mn). The lowest vibration that adds 0.1 or more is at 161 cm⁻¹ (57% Mn, 31% O and 10% Al), and adds 0.15. The polar vibrations' mean frequency, weighted by what each adds and taken over inverse squares, is 352 cm⁻¹. That leaves out those under 161 cm⁻¹, which together add only 0.08.", "The lowest optical vibration's kinetic energy is 53% Mn and 36% O, and the highest one's 67% O and 31% Si.", "The structure's symmetry forbids piezoelectricity.", "For comparison, the crystal was relaxed again and calculated wholly in PBEsol, with a U of 3.9 eV on Mn. Its volume there is 0.6% larger. Its gap on the k-mesh is then 2.14 eV. That gives a mean electronic permittivity of 3.55 and a static one of 7.76, with the lowest vibration at 127 cm⁻¹. That relaxation, and any run in PBEsol with phonons or Berry phases, count in this record's times, but not in its values."]}, "run_times": {"this_property": ["r²SCAN+U finite-difference Γ-point phonons with their ground state (32 atoms, 48 k-points, spin-polarised): 18 min on 16 vCPUs (Intel Xeon).", "r²SCAN+U single point with Berry-phase polarisation, 30 runs (32 atoms, 80 k-points, spin-polarised): 21 to 67 s each on 16 vCPUs, summing to 20 min.", "HSE06 single point (32 atoms, 16 k-points, spin-polarised): 3.0 min on 16 vCPUs (AMD EPYC).", "HSE06 DFPT permittivity and Born charges with their ground state (32 atoms, 16 k-points, further k-points of its own for the field's response, spin-polarised): 4.5 min on 32 vCPUs (AMD EPYC).", "PBEsol+U single point, 2 runs (32 atoms, 24 k-points, spin-polarised): 22 to 48 s each on 4 vCPUs (Intel Xeon).", "PBEsol+U single point (32 atoms, 120 k-points, spin-polarised): 28 s on 16 vCPUs (Intel Xeon).", "PBEsol+U search for the lowest filling of the orbitals (32 atoms, 12 k-points, spin-polarised, light settings): 40 s on 4 vCPUs (Intel Xeon).", "PBEsol+U relaxation (32 atoms, 24 k-points, spin-polarised, 5 steps): 19 s on 16 vCPUs (Intel Xeon).", "PBEsol+U single point with band energies, 2 runs (32 atoms, 120 k-points, spin-polarised): 29 s (bands at 29 k-points) and 35 s (bands at 55 k-points) on 16 vCPUs (AMD EPYC).", "PBEsol+U DFPT Γ-point phonons, permittivity and Born charges with their ground state (32 atoms, 48 k-points, further k-points of its own for the field's response, spin-polarised): 2.9 min on 16 vCPUs (AMD EPYC).", "Together these used 15 vCPU-hours."]}}